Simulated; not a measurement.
{"formula": "Sr5P8", "space_group": "C2/m", "property": "infrared spectrum", "method": {"name": "r²SCAN+rVV10, from the harmonic vibrations at Γ and the Born charges, with the response to a field in r²SCAN", "program": "dft", "known_error": "In our tests of r²SCAN on 200 measured infrared and Raman lines of 41 crystals, half of the frequencies were within 1.6% and nine in ten within 7%, soft ones worst, but no intensity was compared with a measurement."}, "notes": ["By symmetry, the optical modes are 9Ag + 9Bg, seen in Raman spectra alone; and 7Au + 11Bu, seen in infrared spectra alone.", "Only a few kinds of bond are examined in naming a mode's motion, so it may also stretch others.", "The lines are at their harmonic, transverse frequencies. Stability away from Γ wasn't calculated. Intensities are areas, averaged over directions and for a mole of the formula as it's written. A relative one has the largest as 100, and is null where symmetry forbids the line. Brackets give the direction of the field that is absorbed. Only the main shares of the kinetic energy are given.", "The remaining notes are on the crystal's structure and ground state.", "The gap in r²SCAN+rVV10 is typically 20 to 30% too narrow, by our tests."], "caution": "Some of these results are doubtful; see the notes after them.", "values": {"infrared_active_lines": 18, "strongest_line_cm-1": 444, "its_intensity_km_per_mol": 1297, "total_intensity_km_per_mol": 6237, "highest_polar_longitudinal_frequency_cm-1": 474, "lines": [{"frequency_cm-1": 49, "symmetry": "Bu (⊥ b)", "relative_intensity": 12, "raman_active": false, "kinetic_energy": "Sr 92%"}, {"frequency_cm-1": 89, "symmetry": "Bg", "relative_intensity": null, "raman_active": true, "kinetic_energy": "Sr 91%"}, {"frequency_cm-1": 100, "symmetry": "Bg", "relative_intensity": null, "raman_active": true, "kinetic_energy": "Sr 80%, P 20%"}, {"frequency_cm-1": 102, "symmetry": "Bu (⊥ b)", "relative_intensity": 6, "raman_active": false, "kinetic_energy": "Sr 79%, P 21%"}, {"frequency_cm-1": 104, "symmetry": "Au (∥ b)", "relative_intensity": 1, "raman_active": false, "kinetic_energy": "Sr 97%"}, {"frequency_cm-1": 105, "symmetry": "Ag", "relative_intensity": null, "raman_active": true, "kinetic_energy": "Sr 92%"}, {"frequency_cm-1": 114, "symmetry": "Bg", "relative_intensity": null, "raman_active": true, "kinetic_energy": "Sr 91%"}, {"frequency_cm-1": 116, "symmetry": "Bu (⊥ b)", "relative_intensity": 3, "raman_active": false, "kinetic_energy": "Sr 98%"}, {"frequency_cm-1": 121, "symmetry": "Au (∥ b)", "relative_intensity": 2, "raman_active": false, "kinetic_energy": "Sr 71%, P 29%"}, {"frequency_cm-1": 129, "symmetry": "Ag", "relative_intensity": null, "raman_active": true, "kinetic_energy": "Sr 96%"}, {"frequency_cm-1": 134, "symmetry": "Bg", "relative_intensity": null, "raman_active": true, "kinetic_energy": "Sr 93%"}, {"frequency_cm-1": 144, "symmetry": "Bu (⊥ b)", "relative_intensity": 3, "raman_active": false, "kinetic_energy": "Sr 75%, P 25%"}, {"frequency_cm-1": 149, "symmetry": "Au (∥ b)", "relative_intensity": 45, "raman_active": false, "kinetic_energy": "P 59%, Sr 41%"}, {"frequency_cm-1": 150, "symmetry": "Bu (⊥ b)", "relative_intensity": 31, "raman_active": false, "kinetic_energy": "P 57%, Sr 43%"}, {"frequency_cm-1": 180, "symmetry": "Ag", "relative_intensity": null, "raman_active": true, "kinetic_energy": "P 99%"}, {"frequency_cm-1": 181, "symmetry": "Bg", "relative_intensity": null, "raman_active": true, "kinetic_energy": "P 94%", "motion": "turns P₈ groups"}, {"frequency_cm-1": 182, "symmetry": "Bu (⊥ b)", "relative_intensity": 56, "raman_active": false, "kinetic_energy": "Sr 54%, P 46%"}, {"frequency_cm-1": 203, "symmetry": "Au (∥ b)", "relative_intensity": 4, "raman_active": false, "kinetic_energy": "P 91%", "motion": "bends P₈ groups"}, {"frequency_cm-1": 209, "symmetry": "Bg", "relative_intensity": null, "raman_active": true, "kinetic_energy": "P 78%, Sr 22%", "motion": "turns P₈ groups"}, {"frequency_cm-1": 221, "symmetry": "Bu (⊥ b)", "relative_intensity": 8, "raman_active": false, "kinetic_energy": "P 85%", "motion": "bends P₈ groups"}, {"frequency_cm-1": 226, "symmetry": "Ag", "relative_intensity": null, "raman_active": true, "kinetic_energy": "P 92%"}, {"frequency_cm-1": 232, "symmetry": "Ag", "relative_intensity": null, "raman_active": true, "kinetic_energy": "P 99%", "motion": "bends P₈ groups"}, {"frequency_cm-1": 233, "symmetry": "Bg", "relative_intensity": null, "raman_active": true, "kinetic_energy": "P 88%"}, {"frequency_cm-1": 236, "symmetry": "Au (∥ b)", "relative_intensity": 5, "raman_active": false, "kinetic_energy": "P 85%", "motion": "bends P₈ groups"}, {"frequency_cm-1": 257, "symmetry": "Au (∥ b)", "relative_intensity": 16, "raman_active": false, "kinetic_energy": "P 97%", "motion": "bends P₈ groups"}, {"frequency_cm-1": 259, "symmetry": "Bg", "relative_intensity": null, "raman_active": true, "kinetic_energy": "P 95%", "motion": "bends P₈ groups"}, {"frequency_cm-1": 260, "symmetry": "Bu (⊥ b)", "relative_intensity": 22, "raman_active": false, "kinetic_energy": "P 90%", "motion": "bends P₈ groups"}, {"frequency_cm-1": 270, "symmetry": "Ag", "relative_intensity": null, "raman_active": true, "kinetic_energy": "P 98%", "motion": "bends P₈ groups"}, {"frequency_cm-1": 280, "symmetry": "Bu (⊥ b)", "relative_intensity": 51, "raman_active": false, "kinetic_energy": "P 94%", "motion": "bends P₈ groups"}, {"frequency_cm-1": 320, "symmetry": "Ag", "relative_intensity": null, "raman_active": true, "kinetic_energy": "P 100%", "motion": "stretches P–P"}, {"frequency_cm-1": 347, "symmetry": "Bu (⊥ b)", "relative_intensity": 19, "raman_active": false, "kinetic_energy": "P 99%", "motion": "stretches P–P symmetrically"}, {"frequency_cm-1": 399, "symmetry": "Ag", "relative_intensity": null, "raman_active": true, "kinetic_energy": "P 100%", "motion": "stretches P–P"}, {"frequency_cm-1": 429, "symmetry": "Bg", "relative_intensity": null, "raman_active": true, "kinetic_energy": "P 100%", "motion": "stretches P–P antisymmetrically"}, {"frequency_cm-1": 432, "symmetry": "Au (∥ b)", "relative_intensity": 98, "raman_active": false, "kinetic_energy": "P 100%", "motion": "stretches P–P antisymmetrically"}, {"frequency_cm-1": 443, "symmetry": "Ag", "relative_intensity": null, "raman_active": true, "kinetic_energy": "P 100%", "motion": "stretches P–P antisymmetrically"}, {"frequency_cm-1": 444, "symmetry": "Bu (⊥ b)", "relative_intensity": 100, "raman_active": false, "kinetic_energy": "P 100%", "motion": "stretches P–P antisymmetrically"}]}, "structure": {"cell": {"a": 7.219, "b": 12.406, "c": 7.826, "beta": 108.19}, "sites": [["Sr", "2a", 0, 0, 0], ["Sr", "4g", 0, 0.3234, 0], ["Sr", "4h", 0, 0.1651, 0.5], ["P", "4i", 0.2891, 0, 0.7391], ["P", "4i", 0.4481, 0, 0.3393], ["P", "8j", 0.2245, 0.3527, 0.7352]], "relaxed_in": "r²SCAN+rVV10", "starting_structure": "a calculated one, made by putting other elements into a structure from the Materials Project or the Crystallography Open Database and relaxing it with the learned potential PET-OMat"}, "ground_state": {"method": "r²SCAN+rVV10", "program": "dft", "energy_above_hull_meV_per_atom": 5, "magnetic_order": "none"}, "notes_on_the_results": {"notes": ["The second strongest line, at 432 cm⁻¹, is 98% as strong as the strongest, so a small error could make them change places.", "The Born charges, as means over directions and each element's atoms, are 2.44 for Sr and −1.53 for P. A line's dipole needn't follow from the mean Born charges, since their principal values run from 1.33 to 3.44 for Sr and from −3.71 to 2.43 for P."]}, "run_times": {"this_property": ["r²SCAN+rVV10 finite-difference Γ-point phonons with their ground state (13 atoms, 84 k-points): 1.9 min on 16 vCPUs (AMD EPYC).", "r²SCAN DFPT permittivity and Born charges with their ground state (13 atoms, 84 k-points, further k-points of its own for the field's response): 5 s on one H100 GPU.", "Together these used 30 vCPU-minutes and 5 s of an H100."]}}